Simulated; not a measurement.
{"formula": "Sr3Au2Sn", "space_group": "P4/mmm", "property": "optical response and colour of a metal", "method": {"name": "r²SCAN", "program": "dft", "known_error": "In our tests on 21 metals, its reflectance near 633 nm missed the measured one by 4 percentage points in the median, but by 19 to 28 in copper, TiN and AuAl₂, and in an earlier test by 38 in VN."}, "notes": ["The spectrum is that of independent particles, without local fields or spin–orbit coupling. The free electrons' damping isn't calculated, but taken as 0.1 eV. The transitions between bands are smeared by 0.1 eV, and their lifetimes, which would smooth peaks and dips, are left out.", "A reflectance is a flat surface's at normal incidence, and the colour is that of its mirror reflection in daylight. They and ε are means over polarisations. The film is free-standing and has that mean ε, and the sunlight is AM1.5G. The sphere is far smaller than the wavelength, and a value for a range is a mean over photon energy. The dip is the lowest clear local minimum from 390 to 750 nm, and its place is only rough.", "r²SCAN puts the filled d bands of Au too high, so any transitions from them begin too low, in a true metal by some tenths of an eV.", "The lowest plasmon is taken as the first energy at which ε₁ rises through zero with an ε₂ under 2, or under 5 if that zero is sharp. The strongest peak of energy loss can lie far higher. Over 8 eV ε₁ often grazes zero, so the plasmon can be many eV wide, and another zero could have counted. Its energy hasn't been tested against measurement."], "structure": {"cell": {"a": 3.836, "c": 11.956}, "sites": [["Sr", "1a", 0, 0, 0], ["Sr", "2g", 0, 0, 0.3196], ["Au", "2h", 0.5, 0.5, 0.1582], ["Sn", "1d", 0.5, 0.5, 0.5]], "relaxed_in": "r²SCAN", "starting_structure": "a calculated one from the Alexandria database"}, "values": {"unscreened_plasma_energy_of_free_electrons_eV": 5.0, "least_unscreened_plasma_energy_over_polarisations_eV": 3.73, "polarisation_of_plasmon_and_onset": "across c", "lowest_plasmon_eV": 10.8, "interband_onset_eV": null, "reflectance_percent": {"450 nm": 35, "550 nm": 52, "633 nm": 64, "650 nm": 65}, "permittivity_at_633_nm": {"ε1": -6.7, "ε2": 9.1}, "dip_in_reflectance": {"wavelength_nm": 440, "reflectance_percent": 33}, "interband_ε2": {"0.5 eV": 47, "0.75 eV": 20, "1 eV": 12, "1.25 eV": 14, "1.5 eV": 14, "2 eV": 8.4, "3 eV": 6.8, "5 eV": 4.2}, "plasmonic_quality_−ε1/ε2_at_633_nm": 0.73, "colour_CIELAB": {"L*": 78, "a*": 3, "b*": 18, "C*": 18}, "sunlight_absorbed_by_an_opaque_piece_percent": 37, "daylight_through_a_10_nm_film_percent": 48, "width_of_hyperbolic_range_eV": 0.0, "absorption_of_a_small_sphere_in_water_um2_per_um3": {"400 to 700 nm": 35, "700 to 1350 nm": 6.1}, "mean_interband_ε2_from_800_to_2500_nm": 18}, "ground_state": {"method": "r²SCAN", "program": "dft", "energy_above_hull_meV_per_atom": 68, "magnetic_order": "none"}, "notes_on_the_results": {"notes": ["The free electrons' plasma energy is 5.00 eV (5.5 across c and 3.7 along c). The plasmon is given for light polarised across c, where the crystal conducts best. That polarisation's ε₁ first rises through zero at 2.70 eV, but with an ε₂ of 4.5 that is too damped to count as a plasmon. With such a loss a zero counts only if its width is under a fifth of its energy, and this one's width is 1.16 eV. The lowest zero that is sharp, or has little loss, is the plasmon at 10.80 eV. By axis, the lowest plasmons are: none under 8 eV (a zero at 2.70 eV is too damped) across c and 6.82 eV (a zero at 0.92 eV is too damped) along c.", "Up to 8 eV, the mean ε₂ of the transitions between bands has local peaks of 7.0 at 3.2 eV and 3.5 at 7.3 eV. For light polarised across c, the ε₂ of the transitions between bands is already over 1 at 0.3 eV, the lowest energy that is looked at, so no onset is given. A clear window, in which it stays under 1 just above the plasmon, is looked for only where the plasmon lies under 5 eV.", "Between 0.5 and 5 eV, a small sphere of it in water absorbs with its most prominent peak at 2.52 eV, where its cross-section for each volume is 42 μm² per μm³ and ε is −1.1 + 4.7i for the polarisation that absorbs most. By 5 eV that cross-section has risen further, to 76. The sphere's plasmon needs ε₁ near −3.5 and a small ε₂.", "From 3.86 eV to 5.26 eV, ε₁ is negative for one polarisation and positive for another, and that is the widest of several such stretches. But to count as hyperbolic it has to be larger in size than ε₂ in both, and no such range is 0.05 eV wide. Within that stretch it comes nearest at 4.12 eV, where ε is −1.4 + 5.2i across c and 1.1 + 4.4i along c."]}, "run_times": {"this_property": ["r²SCAN single point with independent-particle optics (6 atoms, 384 k-points, 192-point k-mesh for the optics, 107 bands, k·p interpolation between the k-points): 55 s on 4 vCPUs (AMD EPYC)."]}}